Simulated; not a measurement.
{"formula": "AlF3", "space_group": "P4/nmm", "property": "point defect", "of": {"defect": "Cr on Al's site", "site": ["Al", "2c", 0.25, 0.25, 0.0907]}, "method": {"name": "r²SCAN supercell at one k-point, searched from several starting structures in PBEsol, corrected for its size, and set against HSE06's band edges", "program": "VASP 6.6.1, with our DFT code for the band edges and the permittivity, and pydefect 0.10.1 for the correction", "known_error": "Twenty-nine levels of Ti to Cu, nearly all in tetrahedral semiconductors, were 0.2 eV from measured ones on average, but both in gaps of over 3.5 eV were 0.8 too high; formation energies were 0.5 eV off for Schottky and Frenkel pairs, nearly all in halides, and a like calculation of neutral oxygen vacancies was 0.8 eV off."}, "notes": ["Charges from +3 to −3 were calculated, in a supercell of 128 atoms whose images lie 12.5 Å apart. There, at one mean-value k-point, away from Γ, VASP relaxed 49 defect structures with PBEsol, and then, with r²SCAN, the best at each charge that the defect held. A relaxation stops, often at its first step in the second functional, once it is predicted to gain under 4 meV more in the first or 8 meV in the second, and that gain is counted. One that runs out of steps may have up to 50 meV left. The size correction (after Kumagai and Oba) uses a static permittivity of 4.4 to 4.8 by axis. Of two sites it is on the one that is lowest at a charge of +3, by 1.02 eV in PBEsol. Its other charges were started only there, and on another site its levels may differ. Of the four sites that Al has, only three were calculated.", "Only the nearest neighbours are listed, so longer bonds may be left out.", "The remaining notes are on the crystal's structure and ground state.", "A real form can lie above another if it is made at high pressure or temperature. DFT can also misrank two forms, as r²SCAN puts rutile above anatase, and hcp Co above bcc.", "The gap of a halide in r²SCAN is typically 25 to 35% too narrow, by our tests."], "caution": "Some of these results are doubtful; see the notes after them.", "values": {"stable_charges": null, "transition_levels": null, "formation_energy_with_fermi_level_at_valence_band_top_eV": null, "formation_energy_with_fermi_level_in_mid_gap_eV": null}, "structure": {"origin_choice": 2, "cell": {"a": 10.2, "c": 7.188}, "sites": [["Al", "2c", 0.25, 0.25, 0.0907], ["Al", "2c", 0.25, 0.25, 0.5876], ["Al", "4d", 0, 0, 0], ["Al", "8i", 0.25, 0.5864, 0.6715], ["F", "2c", 0.25, 0.25, 0.3378], ["F", "2c", 0.25, 0.25, 0.8412], ["F", "4f", 0.75, 0.25, 0.2448], ["F", "8h", 0.1267, 0.8733, 0.5], ["F", "8i", 0.25, 0.0764, 0.5887], ["F", "8j", 0.1212, 0.1212, 0.0909], ["F", "16k", 0.0516, 0.6225, 0.1629]], "relaxed_in": "r²SCAN", "starting_structure": "a measured one from the Crystallography Open Database"}, "ground_state": {"method": "r²SCAN", "program": "our DFT code", "energy_above_hull_meV_per_atom": 23, "magnetic_order": "none"}, "notes_on_the_results": {"notes": ["The band edges are HSE06's, by our DFT code, 10.0 eV apart. Aligned by the mean electrostatic potential, HSE06's valence-band top lies 1.17 eV below r²SCAN's, and its conduction-band bottom 0.25 eV above r²SCAN's, whose gap is 8.61 eV with the supercell's settings. Unless it is said below, a deep level stays put while those edges move, so its depth changes by that edge's shift.", "The defect's levels aren't settled, since at a charge of +3, +2 and +1 a run didn't finish or didn't settle.", "The study goes on without counting those runs of the defect, so none of the numbers below is settled. That leaves no calculated state at a charge of +3 and +2, though one there may be stable. It may lie far lower, so any formation energy below may be far too high, and any charge beyond those that were calculated is a guess. As the Fermi level rises through the gap, the defect's charge goes from +1 to 0, then −1. (+1/0) lies 2.27 eV above the valence-band top and 7.75 eV below the conduction-band bottom. (0/−1) lies 7.42 eV above the valence-band top and 2.61 eV below the conduction-band bottom.", "At a charge of +1, with two unpaired electrons and 93% of the atoms' spin on one Cr, it has 6 F at 1.83 Å, where Al had 6 F at 1.78 to 1.86 Å. At a charge of 0, with three unpaired electrons and 96% of the atoms' spin on one Cr, it has 6 F at 1.86 to 1.94 Å, where Al had 6 F at 1.78 to 1.86 Å. At a charge of −1, with four unpaired electrons and 97% of the atoms' spin on one Cr, it has 6 F at 1.90 to 2.15 Å, where Al had 6 F at 1.78 to 1.86 Å.", "Formation energy, not settled: 0.06 eV with the Fermi level in mid-gap (−2.21 eV at the valence-band top and −2.54 eV at the conduction-band bottom), under the conditions of growth that favour the defect most, with chemical potentials, counted from the elements at 0 K, of 0.00 eV for Cr and −2.94 eV for Al, in equilibrium with solid AlCrF₆ from Alexandria. Where the energy is below zero, the defect would form until it had moved the Fermi level.", "At a charge of −1 the defect can capture a hole from the valence-band top, which frees 7.42 eV. Its luminescence isn't settled, since its levels aren't, so these numbers are only for information. The atoms then move, by 2.8 amu^½ Å in mass-weighted distance, and give 2.11 eV to phonons, so the emission peaks at 5.31 eV. Of that relaxation, 0.57 eV is the correction for the cell's size, mostly for the ions' polarisation beyond it. The motion and its forces are only those within the cell. By the forces that set off that motion, the phonons' mean energy is 69 meV, and so the Huang–Rhys factor is 31. That makes the band 0.90 eV wide at half its height in the cold, and 0.96 eV at 300 K. The two states' parabolas cross 3.3 eV up, which is the classical barrier to capture without light. Any error in HSE06's gap passes into these energies.", "At a charge of +3, +2, +1, −1 and −3 at least one starting structure didn't settle, or rearranged the whole cell, and is left out. It didn't settle on every site, so a lower one may have been missed. Where Cr has a partly filled d or f shell, its levels are less sure, since r²SCAN misplaces such a shell.", "The remaining notes are on the crystal's structure and ground state.", "The crystal lies 23 meV per atom above another structure of this formula, a measured one (COD 1000467) in space group R-3c."]}, "run_times": {"this_property": ["Our DFT code, r²SCAN single point (64 atoms, 16 k-points): 34 s on 4 vCPUs (AMD EPYC).", "Our DFT code, HSE06 single point (64 atoms, 8 k-points): 1.8 min on 32 vCPUs (AMD EPYC).", "Our DFT code, r²SCAN single point with band energies (64 atoms, 36 k-points, bands at 4 k-points): 17 s on 16 vCPUs (AMD EPYC).", "Our DFT code, r²SCAN DFPT Γ-point phonons, permittivity and Born charges with their ground state (64 atoms, 16 k-points, further k-points of its own for the field's response): 3.8 min on 16 vCPUs (AMD EPYC).", "pydefect, finite-size charge corrections, 31 runs: 2 to 5 s each on 4 vCPUs (AMD EPYC), summing to 82 s.", "Its runs, timed or not, include those on the perfect crystal, and any on an element, but not those behind its hull of competing phases."]}}